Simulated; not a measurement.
{"formula": "Mg3V2O8", "space_group": "R-3m", "property": "point defect", "of": {"defect": "interstitial V"}, "method": {"name": "r²SCAN supercell at one k-point, searched from several starting structures in PBEsol, corrected for its size, and set against HSE06's band edges", "program": "VASP 6.6.1, with our DFT code for the band edges and the permittivity, and pydefect 0.10.1 for the correction"}, "notes": ["Charges from +5 to −1 were calculated, in a supercell of 78 atoms whose images lie 9.8 Å apart. There, at one mean-value k-point, away from Γ, VASP relaxed 31 defect structures with PBEsol, and then, with r²SCAN, the best at each charge that the defect held. A relaxation stops, often at its first step in the second functional, once it is predicted to gain under 4 meV more in the first or 8 meV in the second, and that gain is counted. One that runs out of steps may have up to 50 meV left. The size correction (after Kumagai and Oba) uses a static permittivity of 8.4 to 9.3 by axis.", "Where V has a partly filled d or f shell, its levels are less sure, since r²SCAN misplaces such a shell.", "Only its likeliest places were calculated, so a lower one may have been missed. Only the nearest neighbours are listed, so longer bonds may be left out.", "The remaining notes are on the crystal's structure and ground state.", "In our tests on thirteen oxides of pentavalent V, the gap in r²SCAN was from 13% narrower than the measured one to 30% wider, and more often wider."], "caution": "Some of these results are doubtful; see the notes after them.", "values": {"stable_charges": null, "transition_levels": null, "formation_energy_with_fermi_level_at_valence_band_top_eV": null, "formation_energy_with_fermi_level_in_mid_gap_eV": null}, "structure": {"cell": {"a": 5.992, "c": 13.728}, "sites": [["Mg", "9d", 0.5, 0, 0.5], ["V", "6c", 0, 0, 0.3759], ["O", "6c", 0, 0, 0.2445], ["O", "18h", 0.154, 0.846, 0.5824]], "relaxed_in": "r²SCAN", "starting_structure": "a calculated one from the Materials Project"}, "ground_state": {"method": "r²SCAN", "program": "our DFT code", "energy_above_hull_meV_per_atom": 19, "magnetic_order": "none"}, "notes_on_the_results": {"notes": ["The band edges are HSE06's, by our DFT code, 5.0 eV apart. Aligned by the mean electrostatic potential, HSE06's valence-band top lies 0.74 eV below r²SCAN's, and its conduction-band bottom 0.54 eV above r²SCAN's, whose gap is 3.69 eV with the supercell's settings. Unless it is said below, a deep level stays put while those edges move, so its depth changes by that edge's shift.", "The defect's levels aren't settled, since at a charge of −1 a run didn't finish or didn't settle.", "The study goes on without counting those runs of the defect, so none of the numbers below is settled. That leaves no calculated state at a charge of −1, though one there may be stable. It may lie far lower, so any formation energy below may be far too high, and any charge beyond those that were calculated is a guess. As the Fermi level rises through the gap, the defect's charge goes from +4 to +3, then +2, then +1, then 0. (+4/+3) lies 1.16 eV above the valence-band top and 3.81 eV below the conduction-band bottom. (+3/+2) lies 2.38 eV above the valence-band top and 2.59 eV below the conduction-band bottom. (+2/+1) lies 3.50 eV above the valence-band top and 1.48 eV below the conduction-band bottom. (+1/0) lies 3.82 eV above the valence-band top and 1.16 eV below the conduction-band bottom.", "At a charge of +3, with two unpaired electrons and 86% of the atoms' spin on one V, it has 6 O at 2.01 Å. At a charge of +2, with three unpaired electrons and 72% of the atoms' spin on one V, it has 6 O at 2.04 Å. At a charge of +4, with one unpaired electron and 84% of the atoms' spin on one V, it has 6 O at 1.95 Å. At a charge of +1, with four unpaired electrons and 51% of the atoms' spin on one V, it has 6 O at 2.04 Å. At a charge of 0, with five unpaired electrons and 41% of the atoms' spin on one V, it has 6 O at 2.04 Å.", "Formation energy, not settled: −0.65 eV with the Fermi level in mid-gap (−9.17 eV at the valence-band top and 1.69 eV at the conduction-band bottom), under the conditions of growth that favour the defect most, with a chemical potential, counted from the element at 0 K, of −2.98 eV for V, in equilibrium with solid MgO from the Materials Project and solid MgVO₃ from the Materials Project. Under the conditions that favour it least, it costs 3.68 eV more. Where the energy is below zero, the defect would form until it had moved the Fermi level.", "At a charge of +3 the defect can capture an electron from the conduction-band bottom, which frees 2.59 eV. Its luminescence isn't settled, since its levels aren't, so these numbers are only for information. The atoms then move, by 0.7 amu^½ Å in mass-weighted distance, and give 0.48 eV to phonons, so the emission peaks at 2.12 eV. Of that relaxation, 0.30 eV is the correction for the cell's size, mostly for the ions' polarisation beyond it. The motion and its forces are only those within the cell. By the forces that set off that motion, the phonons' mean energy is 84 meV, and so the Huang–Rhys factor is 5.7. That makes the band 0.47 eV wide at half its height in the cold, and 0.49 eV at 300 K. The two states' parabolas cross 2.4 eV up, which is the classical barrier to capture without light. Any error in HSE06's gap passes into these energies.", "These further numbers aren't settled. A state at a charge of −1 isn't counted, since the run of another spin didn't settle. If it is counted, then by r²SCAN's own states, at +5, +4, +3, +2, +1, 0 and −1, the uncounted state at a charge of −1 misses being stable by 1.18 eV.", "The remaining notes are on the crystal's structure and ground state.", "The crystal lies 19 meV per atom above another structure of this formula, one from the Materials Project in space group Cmce."], "on_the_method": {"known_error": "This sort of defect wasn't checked systematically, but donors' levels deeper than 0.1 eV were 0.4 eV from measured ones on average, and anion vacancies' 0.6 eV; formation energies were 0.5 eV off for Schottky and Frenkel pairs, nearly all in halides, and a like calculation of neutral oxygen vacancies was 0.8 eV off."}}, "run_times": {"this_property": ["Our DFT code, r²SCAN single point (13 atoms, 4×4×4 k-mesh): 5 s on 4 vCPUs (AMD EPYC).", "Our DFT code, HSE06 single point with band energies (13 atoms, 50 k-points, bands at 4 k-points): 32 s on 16 vCPUs (AMD EPYC).", "Our DFT code, r²SCAN single point with band energies (13 atoms, 5×5×5 k-mesh, bands at 4 k-points): 6 s on 4 vCPUs (AMD EPYC).", "Our DFT code, r²SCAN DFPT Γ-point phonons, permittivity and Born charges with their ground state (13 atoms, 4×4×4 k-mesh, further k-points of its own for the field's response): 18 s on 16 vCPUs (AMD EPYC).", "pydefect, finite-size charge corrections, 37 runs: 1 to 7 s each on 4 vCPUs, summing to 2.0 min.", "Its runs, timed or not, include those on the perfect crystal, and any on an element, but not those behind its hull of competing phases."]}}